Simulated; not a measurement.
{"formula": "WO2", "space_group": "P2_1/c", "property": "relaxed structure and ground state", "method": {"name": "SCAN", "program": "VASP 6.6.1", "in_general": "The crystal is relaxed with density functional theory in VASP, a plane-wave PAW code, using SCAN, a meta-GGA functional, with spin. DFT starts from a learned potential's guess (PET-MAD or PET-OMat) where that lies near the starting structure, and from the starting structure too where the guess goes far. A few collinear magnetic orders are tried wherever a moment survives, and the relaxation keeps the starting symmetry unless such an order lowers it. All this is at 0 K, for perfectly ordered crystals, without zero-point energy, spin–orbit coupling, a Hubbard U or long-range dispersion forces. VASP gives the energies, forces and stresses, and our own optimiser moves the atoms and the cell, with the stress corrected for the finite cutoff."}, "structure": {"cell": {"a": 5.542, "b": 4.9, "c": 5.653, "beta": 120.71}, "sites": [["W", "4e", 0.2289, 0.0071, 0.2142], ["O", "4e", 0.114, 0.7185, 0.3768], ["O", "4e", 0.3893, 0.1978, 0.5928]], "relaxed_in": "SCAN", "starting_structure": "a guess that was made from an entry of the Crystallography Open Database, and that a learned potential may have relaxed", "before_relaxation": {"space_group": "P2_1/c", "cell": {"a": 5.564, "b": 4.899, "c": 5.664, "beta": 120.44}, "sites": [["W", "4e", 0.2309, 0.0088, 0.2162], ["O", "4e", 0.1138, 0.7212, 0.3793], ["O", "4e", 0.3901, 0.1981, 0.5916]]}}, "values": {"volume_Å3_per_atom": 11.0, "density_g_per_cm3": 10.86, "formation_energy_eV_per_atom": -2.035, "band_gap_eV": 0.0, "magnetic_order": "none"}, "notes_on_the_results": {"notes": ["Relaxed WO₂: space group P2_1/c, 12 atoms in the primitive cell, 11.00 Å³ per atom, 10.86 g/cm³", "Neighbours: W has 6 O at 1.96 to 2.08 Å and 1 W at 2.46 Å [WO₆ octahedron, angles 83 to 104°]. O1 has 3 W (1 at 1.96, 1 at 1.99 and 1 at 2.01 Å). O2 has 3 W (1 at 1.99, 1 at 2.07 and 1 at 2.08 Å).", "Formation energy: −2.035 eV per atom, from bcc W (space group Im-3m) and O₂ molecules.", "Magnetism: no moments. No lower state came from starting with parallel or opposed spins.", "Band gap (SCAN): none, so it is a metal. Its electrons could fill whole bands, but these overlap the next by at least 0.76 eV. The density of states at the Fermi level, averaged over about 0.1 eV, is 0.13 per eV per atom."]}, "run_times": {"this_calculation": ["The learned potential PET-MAD, first guess at the structure, which DFT may not use (12 atoms): 10 s on 4 vCPUs (Intel Xeon).", "VASP, SCAN single point, 6 runs (12 atoms, light settings): from 1.9 min (96 k-points) to 15 min (96 k-points, spin-polarised) on 4 vCPUs (AMD EPYC), summing to 46 min.", "VASP, SCAN single point, 4 runs: from 2.5 min (12 atoms, 336 k-points) to 24 min (24 atoms, 48 k-points, spin-polarised, light settings) on 16 vCPUs, summing to 39 min.", "The learned potential PET-OMat, finite-difference Hessian to precondition DFT's relaxation, 2 runs (12 atoms): 7 to 11 s each on 4 vCPUs (Intel Xeon).", "VASP, SCAN relaxation, 2 runs (12 atoms): 8.7 min (144 k-points, 6 steps) and 15 min (336 k-points, 4 steps) on 16 vCPUs (AMD EPYC).", "VASP, SCAN single point with band energies (12 atoms, 320 k-points, bands at 281 k-points): 8.1 min on 16 vCPUs (AMD EPYC).", "Together these used 22 vCPU-hours."]}}